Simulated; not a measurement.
{"formula": "LaAgAl3", "space_group": "I4mm", "property": "relaxed structure and formation energy", "method": {"name": "r²SCAN", "program": "dft", "known_error": "On alloys and other crystals with few anions or none in our tests, it missed measured formation enthalpies by 0.05 eV per atom and volumes by 1.5% on average. Its competing phases and elements may have used one too. Put on one zero, their energies agreed within 0.13 meV per atom in nine of ten, but about one magnetic run in fifty ended in another state."}, "notes": ["A learned potential took the relaxation's first steps, and DFT finished it. No distortion of lower symmetry was looked for, except any that an order of spins or orbitals brings, so the crystal may be unstable against one.", "The hull is built from a list of measured and predicted phases of these elements, in the same method. Most of those were relaxed by a learned potential and then loosely by DFT, which in a few left the potential's cell as it was.", "In our tests the cohesive energies of 22 transition metals missed by 0.4 eV per atom on average, and a compound carries its elements' errors in proportion.", "The states at the Fermi level are averaged over about 0.1 eV.", "A label such as Al1 counts that element's sites, in the structure's order.", "The formation energy is relative to double hcp La, fcc Ag and fcc Al."], "structure": {"cell": {"a": 4.362, "c": 11.077}, "sites": [["La", "2a", 0, 0, 0], ["Ag", "2a", 0, 0, 0.364], ["Al", "2a", 0, 0, 0.5938], ["Al", "4b", 0, 0.5, 0.238]], "relaxed_in": "r²SCAN", "before_relaxation": {"source": "a guess, made by putting other elements into another crystal's structure, and relaxing or resizing it with learned potentials", "space_group": "I4mm", "cell": {"a": 4.401, "c": 10.801}, "sites": [["La", "2a", 0, 0, 0], ["Ag", "2a", 0, 0, 0.3646], ["Al", "2a", 0, 0, 0.5983], ["Al", "4b", 0, 0.5, 0.2403]]}}, "values": {"formation_energy_eV_per_atom": -0.47, "energy_above_hull_meV_per_atom": 0, "cohesive_energy_eV_per_atom": 3.99, "band_gap_eV": 0.0, "states_at_fermi_level_per_eV_per_atom": 0.26, "unenhanced_sommerfeld_coefficient_mJ_per_K2_per_mol_of_atoms": 0.61, "density_g_per_cm3": 5.16, "volume_Å3_per_atom": 21.08, "magnetic_order": "none", "dimensions_of_bonding": 3, "is_polar": true, "nearest_neighbours_Å": {"Ag–Al": 2.55, "La–Al": 3.26}, "neighbours": {"La": "12 Al (4 at 3.26, 4 at 3.42 and 4 at 3.63 Å) and 4 Ag at 3.43 Å", "Ag": "5 Al (1 at 2.55 and 4 at 2.59 Å) and 4 La at 3.43 Å", "Al1": "1 Ag at 2.55 Å, 4 Al at 2.70 Å and 4 La at 3.26 Å", "Al2": "2 Ag at 2.59 Å, 6 Al (2 at 2.70 and 4 at 3.08 Å) and 4 La (2 at 3.42 and 2 at 3.63 Å) [distorted cuboctahedron]"}, "lowest_mixture_of_other_formulas": [{"formula": "LaAg2Al3", "space_group": "P6/mmm", "share_of_atoms": 0.6, "formation_energy_eV_per_atom": -0.414, "structure_is_from": "Alexandria"}, {"formula": "LaAl3", "space_group": "P6_3/mmc", "share_of_atoms": 0.4, "formation_energy_eV_per_atom": -0.481, "structure_is_from": "the Materials Project"}], "energy_above_that_mixture_meV_per_atom": -29}, "notes_on_the_results": {"notes": ["Another structure of this formula, one from Alexandria in space group Cmcm, lies 1 meV per atom above the crystal, which counts as a tie, and has nearly the same volume.", "The relaxed crystal is itself among the listed phases, one built by analogy with a form of PrAgAl₃.", "No lower state came from starting with parallel or opposed spins."]}, "run_times": {"relaxation_and_ground_state": ["The learned potential PET-MAD, first guess at the structure, which DFT may not use (5 atoms): 10 s on 4 vCPUs (Intel Xeon).", "r²SCAN single point, 8 runs: from 7 s (5 atoms, 288 k-points, light settings) to 24 s (10 atoms, 144 k-points, spin-polarised, light settings) on 4 vCPUs (AMD EPYC), summing to 1.8 min.", "r²SCAN single point (10 atoms, 144 k-points, spin-polarised, light settings): 11 s on 16 vCPUs (AMD EPYC).", "r²SCAN relaxation, 2 runs (5 atoms): 19 s (400 k-points, 7 steps) and 26 s (864 k-points, 5 steps) on 4 vCPUs (AMD EPYC).", "r²SCAN single point with band energies (5 atoms, 512 k-points, bands at 184 k-points): 20 s on 4 vCPUs (AMD EPYC).", "Together these used 15 vCPU-minutes."]}}